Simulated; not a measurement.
{"reaction": "[Au(C₂H₇NO)(H₂O)]⁺ ⇌ [Au(C₂H₇NO)(OH)] + H⁺", "what": "Loss of a proton from Au(I) with 1 × ethanolamine, at a net charge of +1", "ligand": {"name": "ethanolamine", "as_a_neutral_molecule": "C₂H₇NO", "SMILES_without_its_movable_protons,_and_with_its_donors_numbered": "[NH2:1]CC[O-:2]"}, "about": "An equilibrium in water at 25 °C and infinite dilution, of the sort that decides what wet etches, cleans and polishes dissolve and keep in solution. A complex here has one central atom, and is given in its lowest form found, with whatever number of bound waters that has. Ions and ligands are crossed to fill series, so many of these species would really precipitate, polymerise or react further, or form too slowly to be seen, and none of that is considered.", "series": ["Loss of a proton from M(I) with 1 × ethanolamine, at a net charge of +1", "Loss of a proton from Au(I) with 1 × L, at a net charge of +1", "Loss of a proton from Au(I) with n × ethanolamine, at a net charge of +1", "Loss of a proton from Au(I) with 1 × ethanolamine, at a net charge of q"], "method": {"solvent": "There are two models of the water, both inside a continuum. The fuller one gives each solute 12 explicit outer waters, beyond any that are bound to its centre. The other has no outer waters. The continuum has no hydrogen bonds, and hydrates small or highly charged ions too weakly, so without outer waters a reaction that neutralises charge is often too favourable by many powers of ten.", "structures": "The learned potential OrbMol-v2, with a cheap continuum and corrections from DFT, searched the number of bound waters, the donors, the protons' places, the shape and the conformation. The lowest forms were then relaxed in B3LYP-D4 by PySCF, in C-PCM water with SMD's radii, with def2-SVP on H to F, def2-TZVP on heavier atoms (less the main groups' f functions), and diffuse functions on N, chalcogens and halogens. They were ranked by their free energy in ωB97M-V, the main method, less 8 kJ/mol for each bound water, which is our estimate of its gain from outer waters. The lowest was given outer waters, as were any close second and any likely form with one or two more bound waters, which may last only among outer ones. The lowest of those was then taken, by that method and the potential's vibrations, or by DFT's own where those were in doubt. It's used in every method. The model with no outer waters uses the form from which that cluster was begun, which needn't be its own lowest. Except under its clusters, a species is described below as it is with no outer waters.", "outer_waters": "The learned potential searched about 250 arrangements of the outer waters on that form, and B3LYP-D4 relaxed the whole of the likeliest cluster in which the solute keeps its protons and ligands. Its vibrations are from one-sided differences of DFT's forces, less the potential's estimate of their anharmonic error. A solute X has the chemical potential of X(H₂O)₁₂, less that of (H₂O)₁₂ at a twelfth of the liquid's concentration. One minimum so stands for the liquid's many arrangements. Bound waters may come off as it relaxes, which leaves more than 12 outer ones, and those further ones are subtracted at water's own chemical potential. The solute's conformation isn't searched again among the waters, so it may keep an inner hydrogen bond that they would really open. A free ligand, or an ion with only water's ligands, usually has the mean of two or three independent searches. Any CCSD(T) value with outer waters is ωB97M-V's, plus what CCSD(T) changes in the reaction without them, in which each proton is for this counted as H₃O⁺ less H₂O. There is none if a species has another form among the waters.", "free_energies": "All methods share the terms for nuclear motion: a rigid rotor with B3LYP-D4's unscaled harmonic vibrations, from differences of its forces, with Grimme's free-rotor entropy for modes under about 100 cm⁻¹. Small imaginary wavenumbers, which waters' nearly free turns often give, count as real. The terms include the spin's multiplicity and the symmetry number, which for a complex and its clusters is that of its donors on the nearest ideal polyhedron, halved if it's chiral and its ligand isn't. A linear complex has the whole molecule's, if that is larger. Other forms, conformers and orbital degeneracy aren't counted. Solutes are at 1 mol/L, and water is the pure liquid.", "energies": "Final energies are single points by PySCF, in the def2-TZVPD basis with density fitting, in SMD's continuum of water at 25 °C, with SMD18's radii for Br and I and at least 2 Å for each metal. Elements past Kr have def2's scalar-relativistic core potentials, and there is no other relativity, no spin–orbit coupling and no counterpoise correction. The second continuum is C-PCM, with 1.2 times the van der Waals radii (1.32 Å for H, and at least 2.4 Å for metals) and no surface tensions. The values in a vacuum are on the same structures. There most ions with two or more negative charges don't bind their last electrons, which only the basis holds in. CCSD(T) is a composite estimate of its basis limit in a vacuum, with ωB97M-V's solvation energy added: Hartree–Fock in quadruple zeta, MP2's correlation extrapolated from triple and quadruple zeta (both by PySCF), and Psi4's DLPNO-CCSD(T) less its local MP2 in triple zeta, with its normal cut-offs, but for a tight one on pairs and looser ones on triples. The bases are jun-cc-pV(n+d)Z for H, B to F and Al to Cl, cc-pwCVnZ for the d block, and aug-cc-pwCVnZ less its highest diffuse shell for the heavier p block, with core potentials from Cu on. The d block's outer cores and the heavier p block's d shells are correlated, and other cores are frozen. On 14 small reactions of ours, the local approximation was 0.014 eV (0.6% of their mean size) from canonical CCSD(T) on average, and at most 0.04 eV (3%), and bound every complex a little too weakly.", "water": "With outer waters, a water molecule's chemical potential is the step from (H₂O)₁₂ to (H₂O)₁₃, by the means of about 16 searches of each. Without them, it's that of one molecule in the continuum, at 55.34 mol/L.", "protons": "With outer waters, the proton's chemical potential is calculated, as the step from (H₂O)₁₂ to H⁺(H₂O)₁₂. Without them it isn't calculated: its hydration free energy is −1112.5 kJ/mol, which Tissandier and colleagues derived from measurements (as given by Kelly, Cramer and Truhlar, J. Phys. Chem. B 111, 408).", "properties": "Charges, spins and Wiberg's bond orders are of ωB97M-V's orbitals in SMD, in intrinsic atomic orbitals that are built on the free atoms' Hartree–Fock orbitals. The frontier levels are that calculation's too, where the lowest empty one is often a diffuse state, and the dipole is about the centre of mass.", "tests": "Of 464 species that were searched again with twice the starts, 13 came out over 14 kJ/mol lower with outer waters, which is 2.5 powers of ten in a constant, and 13 as much higher. The largest fall was 25 kJ/mol. Of 925 searches of outer waters on ions that had several, 1 ended over 25 kJ/mol above their middle one, or the lower of two. Such a stray is left out, but wouldn't be noticed in a complex with a ligand, which nearly always has only one. In 189 reactions with no outer waters, ωB97M-V/def2-QZVPPD was 2.9 kJ/mol from the main method on average (4.2% of their free energies' mean size). In 189 reactions with no outer waters, ωB97M-V by Psi4 was 0.9 kJ/mol from the main method on average (1.3% of their free energies' mean size).", "runs": "The runs below include those on rival forms, whose warnings needn't apply to the forms that are used."}, "results": [{"model": "with 12 outer waters", "equation": "[Au(C₂H₇NO)(H₂O)]⁺ ⇌ [Au(C₂H₇NO)(OH)] + H⁺", "known_error": "Against 183 pKa values of complexes and oxoacids that were measured, or follow from measured constants, ωB97M-V's values with 12 outer waters were 1.6 powers of ten off on average (26% of their mean size), with a mean error of −0.3. The other methods' average misses were: PBE0-D3(BJ) 2.2, r²SCAN-D4 2.6, CCSD(T) 2.1 (on 81). Between like-charged cases that differ only in the ion or the ligand, the 1548 changes were off by 55% of their measured mean size, and 90% of the 1221 of a power of ten or more had the right sign. Within one oxidation state, the 563 changes were off by 80% of their measured mean size, and 85% of the 362 of a power of ten or more had the right sign. The check of ωB97M-V, whose marks were 2 powers of ten, 50% and 85%, was missed. For the 50 with this case's charges, the mean error was −0.1, with a standard deviation of 2.5. Too few have this ion or this ligand to give an error for those.", "scatter": "Independent searches of one solute's outer waters scatter by about 6 kJ/mol, which here is a standard deviation of about 1.4 in the value.", "pKa": {"ωB97M-V": 5.0, "PBE0-D3(BJ)": 4.3, "r²SCAN-D4": 3.5, "CCSD(T)": 4.0}, "agreement": "The 4 methods agree in sign, and span 1.5, or 30% of ωB97M-V's value. They share the structures and the model of the water, whose errors aren't in that spread."}, {"model": "with no outer waters", "equation": "[Au(C₂H₇NO)(H₂O)]⁺ ⇌ [Au(C₂H₇NO)(OH)] + H⁺", "known_error": "Against 184 pKa values of complexes and oxoacids that were measured, or follow from measured constants, ωB97M-V's values with no outer waters were 3.7 powers of ten off on average (61% of their mean size), with a mean error of −1.6. The other methods' average misses were: PBE0-D3(BJ) 3.7, r²SCAN-D4 3.6, LC-ωPBE-D3(BJ) 3.8, CCSD(T) 4.3 (on 98). Between like-charged cases that differ only in the ion or the ligand, the 1583 changes were off by 91% of their measured mean size, and 87% of the 1256 of a power of ten or more had the right sign. Within one oxidation state, the 564 changes were off by 118% of their measured mean size, and 85% of the 363 of a power of ten or more had the right sign. The check of ωB97M-V, whose marks were 2 powers of ten, 50% and 85%, was missed. For the 50 with this case's charges, the mean error was −2.6, with a standard deviation of 3.1. Too few have this ion or this ligand to give an error for those.", "pKa": {"ωB97M-V": 3.7, "PBE0-D3(BJ)": 5.3, "r²SCAN-D4": 3.4, "LC-ωPBE-D3(BJ)": 6.1, "CCSD(T)": 4.4}, "agreement": "The 5 methods agree in sign, and span 2.7, or 73% of ωB97M-V's value. They share the structures and the model of the water, whose errors aren't in that spread.", "in_another_continuum": {"ωB97M-V in C-PCM": 2.5}}], "free_energy's_parts_kJ_per_mol": {"ωB97M-V energy in a vacuum": 1009.3, "ωB97M-V SMD solvation": 176.2, "the protons' cited hydration": -1112.5, "B3LYP-D4 nuclear motion, with spin and symmetry": -52.0, "total with no outer waters": 20.9, "ωB97M-V change to the model with outer waters": 7.5, "total with 12 outer waters": 28.4}, "species": [{"species": "[Au(C₂H₇NO)(H₂O)]⁺", "spin": "singlet", "coordination_number": 2, "shape": "linear", "opposite_each_other": ["H₂O and amine N of C₂H₇NO"], "bonds_to_the_centre": [{"donor": "amine N of C₂H₇NO", "B3LYP-D4_lengths_Å": [2.05], "ωB97M-V_bond_orders": [0.47]}, {"donor": "H₂O", "B3LYP-D4_lengths_Å": [2.098], "ωB97M-V_bond_orders": [0.28]}], "ωB97M-V_charges_e": {"Au": 0.52, "C₂H₇NO": 0.31, "H₂O": 0.18}, "the_ligands'_movable_protons_are_on": {"alcohol O": 1}, "most_positive_proton": {"on": "O", "ωB97M-V_charge_e": 0.453, "B3LYP-D4_bond_length_Å": 0.974}, "ωB97M-V_levels_eV": {"highest filled": -9.958, "lowest empty": 0.637}, "ωB97M-V_dipole_D": 3.53, "ωB97M-V_SMD_solvation_energy_kJ_per_mol": -274.0, "CCSD_T1_diagnostic": 0.012, "B3LYP-D4_zero_point_energy_kJ_per_mol": 331.2, "symmetry_number": 1, "searched": {"relaxations by the learned potential": 176, "constitutions ranked by DFT": 10, "forms that DFT began to relax": 10}, "B3LYP-D4_harmonic_wavenumbers_cm⁻¹": "89i 51 104 123 177 190 206 347 418 475 537 569 688 745 876 889 1043 1059 1086 1152 1204 1249 1277 1342 1396 1445 1455 1468 1567 1586 3015 3063 3075 3146 3457 3512 3709 3778 3799", "B3LYP-D4_atoms_Å": "Au 0.000 0.000 0.000; N -1.058 0.303 -1.730; C -0.806 -0.614 -2.877; C -1.115 -2.055 -2.539; O -2.496 -2.164 -2.200; H -2.056 0.276 -1.494; H -0.876 1.266 -2.033; H 0.249 -0.524 -3.168; H -1.432 -0.281 -3.720; H -0.874 -2.678 -3.419; H -0.484 -2.391 -1.696; O 1.036 -0.266 1.804; H -2.670 -3.059 -1.875; H 1.857 0.256 1.850; H 1.301 -1.192 1.957", "its_clusters_with_outer_waters": [{"hydrogen_bonds_given_to_the_outer_waters": 4, "hydrogen_bonds_taken_from_them": 2, "ωB97M-V_charge_on_them_e": 0.19, "B3LYP-D4_bonds_to_the_centre_Å": {"amine N of C₂H₇NO": [2.048], "H₂O": [2.07]}, "ωB97M-V_chemical_potential_less_that_with_no_outer_waters_kJ_per_mol": -0.6}], "the_first_cluster's_B3LYP-D4_atoms_Å": "Au 0.000 0.000 0.000; N -1.537 -0.084 -1.351; C -1.261 -0.464 -2.760; C -0.636 -1.840 -2.899; O -1.477 -2.872 -2.373; H -2.210 -0.750 -0.957; H -2.045 0.819 -1.349; H -0.586 0.285 -3.198; H -2.215 -0.431 -3.311; H -0.476 -2.040 -3.969; H 0.342 -1.874 -2.391; O 1.458 0.041 1.468; H -1.167 -3.125 -1.469; H 2.266 -0.486 1.180; H 1.060 -0.449 2.262; O -4.113 -2.446 -1.567; H -4.624 -3.208 -1.934; H -3.216 -2.557 -1.960; O 3.576 -1.347 0.716; H 3.534 -1.543 -0.233; H 3.553 -2.227 1.162; O -2.360 -0.658 2.597; H -2.703 -1.364 2.001; H -2.249 0.114 2.021; O -5.185 -4.640 -2.832; H -4.300 -4.816 -3.239; H -5.356 -5.402 -2.257; O 0.245 -1.245 3.403; H -0.695 -1.072 3.154; H 0.391 -2.202 3.194; O -2.665 -4.802 -3.925; H -2.162 -4.152 -3.378; H -2.186 -5.639 -3.831; O -3.235 -2.747 0.996; H -3.757 -3.413 1.468; H -3.661 -2.646 0.104; O -0.686 -3.335 0.216; H -0.254 -2.463 0.269; H -1.595 -3.171 0.577; O -3.445 2.100 -1.543; H -3.720 2.495 -0.702; H -4.108 1.387 -1.721; O 0.679 -3.874 2.664; H 0.223 -3.838 1.796; H 1.636 -3.893 2.445; O -5.170 0.029 -2.094; H -4.783 -0.870 -1.940; H -5.429 0.034 -3.028; O 3.435 -3.760 2.072; H 3.779 -4.520 1.576; H 3.968 -3.732 2.883"}, {"species": "[Au(C₂H₇NO)(OH)]", "spin": "singlet", "coordination_number": 2, "shape": "linear", "opposite_each_other": ["OH and amine N of C₂H₇NO"], "bonds_to_the_centre": [{"donor": "amine N of C₂H₇NO", "B3LYP-D4_lengths_Å": [2.075], "ωB97M-V_bond_orders": [0.39]}, {"donor": "OH", "B3LYP-D4_lengths_Å": [2.018], "ωB97M-V_bond_orders": [0.43]}], "ωB97M-V_charges_e": {"Au": 0.44, "C₂H₇NO": 0.26, "OH": -0.7}, "the_ligands'_movable_protons_are_on": {"alcohol O": 1}, "most_positive_proton": {"on": "O", "ωB97M-V_charge_e": 0.411, "B3LYP-D4_bond_length_Å": 0.969}, "ωB97M-V_levels_eV": {"highest filled": -9.423, "lowest empty": 1.051}, "ωB97M-V_dipole_D": 9.44, "ωB97M-V_SMD_solvation_energy_kJ_per_mol": -97.9, "CCSD_T1_diagnostic": 0.0134, "B3LYP-D4_zero_point_energy_kJ_per_mol": 297.1, "symmetry_number": 1, "searched": {"relaxations by the learned potential": 176, "constitutions ranked by DFT": 14, "forms that DFT began to relax": 10}, "B3LYP-D4_harmonic_wavenumbers_cm⁻¹": "38i 53 114 133 186 206 228 344 462 520 530 682 818 879 884 1045 1055 1088 1150 1198 1252 1275 1342 1397 1446 1455 1467 1575 3018 3056 3073 3137 3463 3517 3786 3800", "B3LYP-D4_atoms_Å": "Au 0.000 0.000 0.000; N 0.174 1.325 -1.587; C 1.155 1.015 -2.663; C 0.855 -0.296 -3.355; O -0.432 -0.211 -3.966; H -0.754 1.432 -2.011; H 0.398 2.247 -1.200; H 1.141 1.838 -3.396; H 2.157 0.968 -2.216; H 0.880 -1.125 -2.626; H 1.639 -0.478 -4.112; O -0.115 -1.273 1.562; H -1.055 -1.421 1.747; H -0.684 -1.090 -4.289", "its_clusters_with_outer_waters": [{"hydrogen_bonds_given_to_the_outer_waters": 2, "hydrogen_bonds_taken_from_them": 4, "ωB97M-V_charge_on_them_e": -0.21, "B3LYP-D4_bonds_to_the_centre_Å": {"amine N of C₂H₇NO": [2.068], "OH": [2.034]}, "ωB97M-V_chemical_potential_less_that_with_no_outer_waters_kJ_per_mol": -0.2}], "the_first_cluster's_B3LYP-D4_atoms_Å": "Au 0.000 0.000 0.000; N 0.391 1.081 -1.719; C 1.350 0.529 -2.711; C 1.079 -0.926 -3.052; O -0.247 -1.132 -3.541; H -0.519 1.219 -2.171; H 0.698 2.021 -1.451; H 1.302 1.149 -3.621; H 2.364 0.609 -2.294; H 1.242 -1.563 -2.167; H 1.790 -1.236 -3.833; O -0.484 -1.064 1.665; H -0.536 -1.996 1.363; H -0.824 -1.518 -2.825; O -3.674 -0.618 -0.719; H -4.606 -0.876 -0.778; H -3.486 -0.504 0.249; O -2.955 -0.245 1.876; H -2.012 -0.616 1.872; H -3.428 -0.694 2.592; O 1.262 -0.709 3.656; H 2.133 -0.626 3.241; H 0.631 -0.856 2.896; O -2.788 -4.039 -3.772; H -3.661 -3.805 -4.122; H -2.143 -3.717 -4.450; O -1.752 0.919 -4.542; H -2.344 0.529 -5.203; H -1.180 0.172 -4.237; O -1.717 3.340 -0.471; H -1.979 3.008 0.419; H -2.153 2.728 -1.111; O -0.728 -3.604 0.395; H -1.390 -4.206 0.766; H -1.157 -3.215 -0.407; O -0.802 -3.053 -5.406; H -1.086 -2.621 -6.226; H -0.532 -2.316 -4.805; O -3.043 1.665 -2.203; H -2.623 1.375 -3.046; H -3.258 0.842 -1.710; O -1.854 -2.370 -1.795; H -2.299 -2.976 -2.437; H -2.553 -1.772 -1.436; O -2.460 2.450 2.058; H -2.695 1.489 2.037; H -3.269 2.899 2.346; O -2.646 5.882 -0.838; H -3.611 5.820 -0.898; H -2.342 4.947 -0.702"}], "run_times": ["a search by a learned potential (OrbMol-v2, with a cheap continuum), with single points and forces by B3LYP-D4 in C-PCM water in PySCF, 2 runs (17 to 18 atoms): 208 to 245 s each on 8 vCPUs (AMD EPYC).", "relaxation of the likeliest forms by B3LYP-D4 in C-PCM water, in PySCF, 3 runs (15 to 18 atoms): 99 to 496 s each on 8 vCPUs (AMD EPYC, Intel Xeon).", "a search by a learned potential (OrbMol-v2, with a cheap continuum), with single points by B3LYP-D4 in C-PCM water in PySCF (3 atoms): 18 s on 8 vCPUs (AMD EPYC).", "relaxation of the likeliest forms by B3LYP-D4 in C-PCM water, in PySCF (3 atoms): 17 s on 4 vCPUs (AMD EPYC).", "vibrations by B3LYP-D4 in C-PCM water, in PySCF, 2 runs (3 to 14 atoms): 5 to 546 s each on 4 vCPUs (AMD EPYC, Intel Xeon).", "def2-TZVPD single points in PySCF, in four functionals in SMD water, and in ωB97M-V also in C-PCM and a vacuum, 8 runs (3 to 15 atoms): 11 to 285 s each on 4 vCPUs (AMD EPYC, Intel Xeon).", "vibrations by B3LYP-D4 in C-PCM water, in PySCF (15 atoms): 187 s on 16 vCPUs (AMD EPYC).", "a search for forms with more bound waters by a learned potential (OrbMol-v2, with a cheap continuum), with single points by B3LYP-D4 in C-PCM water in PySCF, 2 runs (17 to 18 atoms): 33 to 44 s each on 8 vCPUs (AMD EPYC).", "a search of outer waters by a learned potential (OrbMol-v2, with a cheap continuum), 2 runs (50 to 51 atoms): 453 to 1,273 s each on 32 vCPUs (AMD EPYC, Intel Xeon).", "relaxation with outer waters by B3LYP-D4 in C-PCM water, in PySCF, 2 runs (50 to 51 atoms): 709 to 847 s each on 16 vCPUs (AMD EPYC).", "vibrations with outer waters by B3LYP-D4 in C-PCM water, in PySCF, 4 runs (50 to 51 atoms): 1,179 to 2,055 s each on 32 vCPUs (AMD EPYC, Intel Xeon).", "def2-TZVPD single points in PySCF, in three functionals in SMD water, 2 runs (50 to 51 atoms): 772 to 909 s each on 16 vCPUs (AMD EPYC)."]}